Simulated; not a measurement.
{"formula": "Mn2CoIn", "space_group": "Imm2", "property": "orbital make-up of the electronic states", "method": {"name": "r²SCAN, with Löwdin's projections of the states", "program": "our DFT code", "known_error": "In our tests on 61 crystals, our DFT code and VASP agreed within 0.05 eV on a centre and 1 point on a share nine times in ten, but another choice of orbitals often changes a share by 10 to 60% of itself, and typically moves a centre by 0.1 eV, or by 0.3 for an early metal's d and 0.7 for a metal's p."}, "notes": ["Our DFT code projects the states on free atoms' orbitals, made orthogonal by Löwdin's method, and our own script averages over energy, so counts and shares are approximate.", "A shell's centre is the mean energy of the middle 80% of its filled states, over all its element's atoms, and its marks are the means around their 10% and 90% points. Its count includes its share of the bonds, so a formally empty shell has one too.", "Energies are from the Fermi level, and states are counted down to −12 eV, or −17 for In 5s and In 5p. A shell may have gaps between its marks, so its centre is a mean and needn't be a level. Weight in a distant band can pull a mark far out, and the centre too.", "Densities of states are of both spins, and are converged to about 5%, except beside narrow peaks and in dips. Those at the Fermi level are averaged over about 0.1 eV, so beside a steep edge they take in its tail.", "The rest of the states lies in shells that aren't named, such as most elements' outer s, or in no orbital, as between the atoms. Most metals' empty p shells aren't projected on, so their neighbours' counts and shares take in part of that weight.", "These states are calculated without spin–orbit coupling, which would split In 5p.", "The remaining notes are on the crystal's structure and ground state.", "r²SCAN puts the magnetic metals Cr, Fe and Co too low in energy beside many of their compounds, so one that has been made can seem unstable, most of all where that element is among its competing phases.", "r²SCAN can give a metal moments that are too large, or that the real one lacks, and can choose the wrong order.", "r²SCAN's large moments on Mn made several metals' volumes over 5% too large in our tests."], "caution": "The crystal's structure or ground state is in some doubt; see the notes after the results.", "values": {"filled_shells": {"Mn 3d": {"electrons_per_atom": 5.6, "centre_eV": -2.99, "lower_mark_eV": -4.3, "upper_mark_eV": -1.2}, "Co 3d": {"electrons_per_atom": 7.8, "centre_eV": -2.24, "lower_mark_eV": -3.9, "upper_mark_eV": -1.0}, "In 5s": {"electrons_per_atom": 1.3, "centre_eV": -6.69, "lower_mark_eV": -8.9, "upper_mark_eV": -2.3}, "In 5p": {"electrons_per_atom": 2.9, "centre_eV": -3.48, "lower_mark_eV": -6.6, "upper_mark_eV": -0.9}}, "states_at_the_fermi_level_per_eV_per_atom": 0.35, "mean_states_per_eV_per_atom_in_ranges_from_the_fermi_level": {"−1.5 to 0 eV": 0.79, "−0.3 to 0 eV": 0.47, "0 to 0.3 eV": 0.32, "0 to 1.5 eV": 0.62}, "shares_at_the_fermi_level_percent": {"Mn 3d": 44, "Co 3d": 21, "In 5p": 15, "In 5s": 2, "the rest": 19}, "states_at_the_fermi_level_per_eV_per_atom_of_its_element": {"Mn 3d": 0.31, "Co 3d": 0.29, "In 5s": 0.023, "In 5p": 0.2}}, "structure": {"cell": {"a": 3.29, "b": 4.349, "c": 8.462}, "sites": [["Mn", "2a", 0, 0, 0], ["Mn", "2b", 0, 0.5, 0.2471], ["Co", "2a", 0, 0, 0.5163], ["In", "2b", 0, 0.5, 0.7646]], "relaxed_in": "r²SCAN", "starting_structure": "a calculated one from the Materials Project"}, "ground_state": {"method": "r²SCAN", "program": "our DFT code", "energy_above_hull_meV_per_atom": 124, "magnetic_order": "antiferromagnetic"}, "notes_on_the_results": {"notes": ["Within 1.5 eV of the Fermi level the density of states, per eV and atom and averaged over about 0.1 eV, is highest (1.58) at −1.25 eV. Within 1.5 eV of the Fermi level it is lowest (0.30) at +0.10 eV.", "The remaining notes are on the crystal's structure and ground state.", "The crystal's relaxation began in space group F-43m with 4 atoms in the primitive cell, and didn't keep that symmetry.", "Against the structure on which the magnetic orders were first compared, the lowest one's relaxation strains the crystal by up to 35.1% and shifts atoms by up to 0.07 Å."]}, "run_times": {"this_property": ["Our DFT code, r²SCAN single point with density of states (8 atoms, 440 k-points, 2,400-point k-mesh for the density of states, spin-polarised): 81 s on 16 vCPUs (Intel Xeon)."]}}